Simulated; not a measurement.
{"formula": "Rb2CoS2", "space_group": "Ibam", "property": "electronic permittivity and Born charges", "method": {"name": "HSE06 perturbation theory, with the ions held, on the structure from r²SCAN+rVV10, in its magnetic order", "program": "dft", "known_error": "In our tests of HSE06 on 15 magnetic insulators, beside four in which it gave no value or didn't finish, the electronic permittivity was typically 6% from the measured one, and no crystal's mean error was much over 10%, except in two compounds of Eu, whose values were 20 and 51% too high."}, "notes": ["The indices and the reflectance, at normal incidence, hold well below the gap and above the vibrations, and the polarisability is by Clausius and Mossotti's relation. A single permittivity is a mean over directions, and the single index and the reflectance follow from the mean electronic permittivity. The principal indices are listed lowest first, and the birefringence is their spread.", "Tensors have x along a and y in the plane of a and b, and a Born tensor is that of the atom at its site's listed position, with a row for each direction of the field.", "The structure's stability wasn't tested in HSE06.", "The remaining notes are on the crystal's structure and ground state.", "Without a U, the gap in r²SCAN+rVV10 of a compound with moments on an open d shell can be several times too narrow.", "r²SCAN+rVV10 can choose the wrong magnetic order, or give one to a crystal that really has none."], "structure": {"cell": {"a": 6.887, "b": 13.056, "c": 6.135}, "sites": [["Rb", "8j", 0.1609, 0.352, 0], ["Co", "4a", 0, 0, 0.25], ["S", "8j", 0.175, 0.0966, 0]], "relaxed_in": "r²SCAN+rVV10", "starting_structure": "a calculated one from the Materials Project"}, "values": {"electronic_permittivity": 3.78, "refractive_index": 1.94, "principal_refractive_indices": [1.86, 1.867, 2.093], "birefringence": 0.233, "reflectance_below_the_gap": 0.103, "electronic_polarisability_Å3_per_formula_unit": 15.8, "electronic_permittivity_tensor": [[3.48, 0, 0], [0, 3.46, 0], [0, 0, 4.38]], "born_charges_e": [{"site": "Rb", "mean": 1.17, "tensor": [[1.22, 0.22, 0], [0.11, 1.2, 0], [0, 0, 1.1]]}, {"site": "Co", "mean": 1.5, "tensor": [[1.04, 0, 0], [0, 1.04, 0], [0, 0, 2.43]]}, {"site": "S", "mean": -1.92, "tensor": [[-1.74, -0.47, 0], [-0.44, -1.72, 0], [0, 0, -2.31]]}]}, "ground_state": {"method": "r²SCAN+rVV10", "program": "dft", "energy_above_hull_meV_per_atom": 0, "magnetic_order": "antiferromagnetic"}, "run_times": {"this_property": ["HSE06 single point (10 atoms, 16 k-points, spin-polarised): 20 s on 16 vCPUs (AMD EPYC).", "HSE06 DFPT permittivity and Born charges with their ground state (10 atoms, 16 k-points, further k-points of its own for the field's response, spin-polarised): 2.1 min on 32 vCPUs (AMD EPYC).", "Together these used 72 vCPU-minutes."]}}